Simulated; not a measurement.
{"formula": "CaPt8P2", "space_group": "C2/m", "property": "relaxed structure and formation energy", "method": {"name": "r²SCAN", "program": "our DFT code", "known_error": "On alloys and other crystals with few anions or none in our tests, it missed measured formation enthalpies by 0.05 eV per atom and volumes by 1.5% on average. Its competing phases and elements may have used any of our builds. Put on one zero, their energies agreed within 0.13 meV per atom in nine of ten, but about one magnetic run in fifty ended in another state."}, "notes": ["A learned potential took the relaxation's first steps, and DFT finished it. No distortion of lower symmetry was looked for, except any that an order of spins or orbitals brings, so the crystal may be unstable against one.", "The values with spin–orbit coupling rest on a further run, with no atom moved. All the others leave it out. In our tests on six compounds, our DFT code and VASP differed by 0.01 eV per atom on average in the coupling's effect on the formation energy.", "The hull is built from a list of measured and predicted phases of these elements, in the same method. Most of those were relaxed by a learned potential and then loosely by DFT, which in a few left the potential's cell as it was.", "In our tests the cohesive energies of 22 transition metals missed by 0.4 eV per atom on average, and a compound carries its elements' errors in proportion.", "The states at the Fermi level are averaged over about 0.1 eV.", "A label such as Pt1 counts that element's sites, in the structure's order.", "The formation energy is relative to fcc Ca, fcc Pt and black P (measured enthalpies usually start from red P or else from white P, which lies higher).", "Our list of phases has no other structure of this formula, so none was compared."], "structure": {"cell": {"a": 11.876, "b": 4.03, "c": 9.276, "beta": 126.85}, "sites": [["Ca", "2a", 0, 0, 0], ["Pt", "4i", 0.0255, 0, 0.3702], ["Pt", "4i", 0.2693, 0, 0.9116], ["Pt", "4i", 0.3226, 0, 0.6549], ["Pt", "4i", 0.3339, 0, 0.3472], ["P", "4i", 0.4418, 0, 0.2064]], "relaxed_in": "r²SCAN", "before_relaxation": {"source": "a guess, made by putting other elements into another crystal's structure, and relaxing or resizing it with learned potentials", "space_group": "C2/m", "cell": {"a": 11.921, "b": 4.04, "c": 9.254, "beta": 126.88}, "sites": [["Ca", "2a", 0, 0, 0], ["Pt", "4i", 0.0249, 0, 0.3689], ["Pt", "4i", 0.2695, 0, 0.913], ["Pt", "4i", 0.3212, 0, 0.6542], ["Pt", "4i", 0.3345, 0, 0.3466], ["P", "4i", 0.4437, 0, 0.2085]]}}, "values": {"formation_energy_eV_per_atom": -0.63, "energy_above_hull_meV_per_atom": 0, "cohesive_energy_eV_per_atom": 5.57, "band_gap_eV": 0.0, "states_at_fermi_level_per_eV_per_atom": 0.43, "unenhanced_sommerfeld_coefficient_mJ_per_K2_per_mol_of_atoms": 1.02, "density_g_per_cm3": 15.55, "volume_Å3_per_atom": 16.15, "magnetic_order": "none", "formation_energy_with_spin_orbit_eV_per_atom": -0.593, "band_gap_with_spin_orbit_eV": 0.0, "states_at_fermi_level_with_spin_orbit_per_eV_per_atom": 0.44, "dimensions_of_bonding": 3, "is_polar": false, "nearest_neighbours_Å": {"Pt–P": 2.23, "Ca–Pt": 3.09}, "neighbours": {"Ca": "12 Pt (4 at 3.09, 6 at 3.26 and 2 at 3.28 Å) and 4 P at 3.13 Å", "Pt1": "2 P at 2.35 Å (118° apart), 9 Pt at 2.81 to 2.95 Å and 1 Ca at 3.26 Å", "Pt2": "3 P (1 at 2.23 and 2 at 2.87 Å), 6 Pt at 2.79 to 2.85 Å and 2 Ca at 3.09 Å", "Pt3": "1 P at 2.27 Å, 9 Pt at 2.73 to 3.06 Å and 2 Ca at 3.26 Å", "Pt4": "1 P at 2.31 Å, 10 Pt at 2.73 to 3.19 Å and 1 Ca at 3.28 Å", "P": "7 Pt (5 at 2.23 to 2.35 and 2 at 2.87 Å) and 2 Ca at 3.13 Å"}, "lowest_mixture_of_other_formulas": [{"formula": "Ca2Pt8P", "space_group": "Amm2", "share_of_atoms": 0.5, "formation_energy_eV_per_atom": -0.79, "structure_is_by_analogy": true}, {"formula": "Pt5P2", "space_group": "C2/c", "share_of_atoms": 0.477, "formation_energy_eV_per_atom": -0.445, "structure_is_from": "the Materials Project"}, {"formula": "Pt", "share_of_atoms": 0.023}], "energy_above_that_mixture_meV_per_atom": -23}, "notes_on_the_results": {"notes": ["Through its 4 P, Ca shares edges with 2 Ca and 4 Pt, and corners with 20 Pt. Through its 2 P, Pt1 shares edges with 1 Ca and 1 Pt, and corners with 2 Ca and 10 Pt (Pt–P–Pt 75 to 141°). Through its 3 P, Pt2 shares edges with 1 Ca and 3 Pt, and corners with 4 Ca and 12 Pt (Pt–P–Pt 64 to 141°). Through their 1 P, Pt3 and Pt4 each share corners with 2 Ca and 6 Pt (Pt–P–Pt 64 to 135°).", "The relaxed crystal is itself among the listed phases, one built by analogy with a form of DyPt₈P₂.", "No lower state came from starting with parallel spins."]}, "run_times": {"relaxation_and_ground_state": ["The learned potential PET-MAD, first guess at the structure, which DFT may not use (11 atoms): 11 s on 4 vCPUs (Intel Xeon).", "Our DFT code, r²SCAN single point, 2 runs (11 atoms): 14 s (48 k-points, spin-polarised) and 15 s (180 k-points, light settings) on 4 vCPUs (AMD EPYC).", "Our DFT code, r²SCAN single point, 3 runs (11 atoms): from 10 s to 18 s (both of those: 180 k-points, spin-polarised, light settings) on 16 vCPUs, summing to 42 s.", "Our DFT code, r²SCAN relaxation (11 atoms, 225 k-points, 6 steps): 15 s on 16 vCPUs (AMD EPYC).", "Our DFT code, r²SCAN single point with band energies (11 atoms, 240 k-points, bands at 386 k-points): 26 s on 16 vCPUs (AMD EPYC).", "Our DFT code, r²SCAN single point with density of states (11 atoms, 108 k-points, 864-point k-mesh for the density of states): 15 s on 16 vCPUs (AMD EPYC).", "Our DFT code, r²SCAN+SOC single point with density of states (11 atoms, 108 k-points, 864-point k-mesh for the density of states): 46 s on 16 vCPUs (AMD EPYC).", "Together these used 41 vCPU-minutes."]}}